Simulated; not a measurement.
{"formula": "HgCd3Te4", "space_group": "P-4m2", "property": "point defect", "of": {"defect": "N on Te's site", "site": ["Te", "2g", 0, 0.5, 0.625]}, "method": {"name": "r²SCAN+rVV10 supercell at one k-point, searched from several starting structures in PBEsol, corrected for its size, and set against HSE06's band edges", "program": "VASP 6.6.1, with our DFT code for the band edges and the permittivity, and pydefect 0.10.1 for the correction", "known_error": "Twenty-four acceptors' levels were 0.26 eV from measured ones on average, and mostly too deep; formation energies were 0.5 eV off for Schottky and Frenkel pairs, nearly all in halides, and a like calculation of neutral oxygen vacancies was 0.8 eV off."}, "notes": ["Charges from +3 to −1 were calculated, in a supercell of 48 atoms whose images lie 10.3 Å apart. There, at one mean-value k-point, away from Γ, VASP relaxed 14 defect structures with PBEsol, and then, with r²SCAN+rVV10, the best at each charge that the defect held. A relaxation stops, often at its first step in the second functional, once it is predicted to gain under 4 meV more in the first or 8 meV in the second, and that gain is counted. One that runs out of steps may have up to 50 meV left. The size correction (after Kumagai and Oba) uses a static permittivity of 12.3 to 13.4 by axis. Of two sites it is on the one that is lowest at a charge of −1, by 0.23 eV in PBEsol. Its other charges were started only there, and on another site its levels may differ.", "Only the nearest neighbours are listed, so longer bonds may be left out.", "The remaining notes are on the crystal's structure and ground state.", "The ground state's two gaps alone don't show whether spin–orbit coupling has inverted the bands.", "Without spin–orbit coupling, a narrow gap in r²SCAN+rVV10 of a compound of Sb, Te, Hg or Tl can be too wide as well as too narrow.", "With spin–orbit coupling a gap in r²SCAN+rVV10 is usually too narrow, unless the bands are inverted, so it needn't be nearer the real one than the gap without."], "caution": "Some of these results are doubtful; see the notes after them.", "structure": {"cell": {"a": 4.611, "c": 13.03}, "sites": [["Hg", "1a", 0, 0, 0], ["Cd", "1d", 0, 0, 0.5], ["Cd", "2f", 0.5, 0.5, 0.2501], ["Te", "2g", 0, 0.5, 0.1256], ["Te", "2g", 0, 0.5, 0.625]], "relaxed_in": "r²SCAN+rVV10", "starting_structure": "a calculated one from the Alexandria database"}, "values": {"stable_charges": null, "transition_levels": null, "formation_energy_with_fermi_level_at_valence_band_top_eV": null, "formation_energy_with_fermi_level_in_mid_gap_eV": null}, "ground_state": {"method": "r²SCAN+rVV10", "program": "our DFT code", "energy_above_hull_meV_per_atom": 3, "magnetic_order": "none"}, "notes_on_the_results": {"notes": ["The band edges are HSE06's, by our DFT code, 1.1 eV apart. Aligned by the mean electrostatic potential, HSE06's valence-band top lies 0.22 eV below r²SCAN+rVV10's, and its conduction-band bottom 0.20 eV above r²SCAN+rVV10's, whose gap is 0.70 eV with the supercell's settings. These values leave out spin–orbit coupling, which narrows the ground state's gap by 0.25 eV. Unless it is said below, a deep level stays put while those edges move, so its depth changes by that edge's shift.", "The defect's levels aren't settled, since at a charge of +3 the whole cell rearranged. Started from the same rearrangement, the perfect supercell gains nothing that matters in PBEsol, so the rearrangement is the defect's own, and reaches too far for this cell.", "The study goes on without counting those runs of the defect, so none of the numbers below is settled. That leaves no calculated state at a charge of +3, though one there may be stable. It may lie far lower, so any formation energy below may be far too high, and any charge beyond those that were calculated is a guess. As the Fermi level rises through the gap, the defect's charge goes from 0 to −1. (0/−1) is shallow: no deeper state of its hole was found, and a hydrogen-like model with a calculated band mass of 0.4 free-electron masses binds it by roughly 0.032 eV.", "At a charge of −1, it has 4 Cd at 2.19 Å, where Te had 4 Cd at 2.82 Å.", "Formation energy, not settled: 3.60 eV with the Fermi level in mid-gap (4.12 eV at the valence-band top and 3.04 eV at the conduction-band bottom), under the conditions of growth that favour the defect most, with chemical potentials, counted from the elements at 0 K, of −1.03 eV for N and −0.32 eV for Te, in equilibrium with elemental Hg, N₂ gas at 1000 K and 1 bar and solid CdTe from the Materials Project. These energies put the crystal 3 meV per atom above its competing phases of other formulas, which is within the functional's error, so it is taken as level with them, which narrows the chemical potentials' range or fixes them.", "At a charge of +3 at least one starting structure didn't settle, or rearranged the whole cell, and is left out.", "These further numbers aren't settled. A state at a charge of +3 isn't counted, since the whole cell rearranged. If it is counted, then by r²SCAN+rVV10's own states, at +3, +2, +1, 0 and −1, the uncounted state at a charge of +3 misses being stable by 0.53 eV."]}, "run_times": {"this_property": ["Our DFT code, r²SCAN single point, 2 runs (8 atoms): 8 s (32 k-points) and 12 s (128 k-points) on 4 vCPUs (AMD EPYC).", "Our DFT code, r²SCAN single point with band energies, 3 runs (8 atoms): from 11 s (100 k-points, bands at 3 k-points) to 29 s (100 k-points, bands at 63 k-points) on 4 vCPUs (AMD EPYC), summing to 52 s.", "Our DFT code, HSE06 single point (8 atoms, 50 k-points): 45 s on 16 vCPUs (AMD EPYC).", "Our DFT code, r²SCAN DFPT Γ-point phonons, permittivity and Born charges with their ground state (8 atoms, 128 k-points, further k-points of its own for the field's response): 83 s on 16 vCPUs (AMD EPYC).", "pydefect, finite-size charge corrections, 15 runs: 2 to 3 s each on 4 vCPUs, summing to 32 s.", "Its runs, timed or not, include those on the perfect crystal, and any on an element, but not those behind its hull of competing phases."]}}